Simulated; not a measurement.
{"formula": "AgGa2Al", "space_group": "R3m", "property": "optical response and colour of a metal", "method": {"name": "r²SCAN", "program": "dft", "known_error": "In our tests on 21 metals, its reflectance near 633 nm missed the measured one by 4 percentage points in the median, but by 19 to 28 in copper, TiN and AuAl₂, and in an earlier test by 38 in VN."}, "notes": ["The spectrum is that of independent particles, without local fields or spin–orbit coupling. The free electrons' damping isn't calculated, but taken as 0.1 eV. The transitions between bands are smeared by 0.1 eV, and their lifetimes, which would smooth peaks and dips, are left out.", "A reflectance is a flat surface's at normal incidence, and the colour is that of its mirror reflection in daylight. They and ε are means over polarisations. The film is free-standing and has that mean ε, and the sunlight is AM1.5G. The sphere is far smaller than the wavelength, and a value for a range is a mean over photon energy.", "r²SCAN puts the filled d bands of Ag too high, so any transitions from them begin too low, in a true metal by some tenths of an eV.", "The lowest plasmon is taken as the first energy at which ε₁ rises through zero with an ε₂ under 2, or under 5 if that zero is sharp. The strongest peak of energy loss can lie far higher. Over 8 eV ε₁ often grazes zero, so the plasmon can be many eV wide, and another zero could have counted. Its energy hasn't been tested against measurement."], "structure": {"cell": {"a": 3.009, "c": 25.9}, "sites": [["Ag", "3a", 0, 0, 0], ["Ga", "3a", 0, 0, 0.2481], ["Ga", "3a", 0, 0, 0.4177], ["Al", "3a", 0, 0, 0.8331]], "relaxed_in": "r²SCAN", "starting_structure": "a calculated one from the Alexandria database"}, "values": {"unscreened_plasma_energy_of_free_electrons_eV": 9.06, "least_unscreened_plasma_energy_over_polarisations_eV": 8.03, "polarisation_of_plasmon_and_onset": "across c", "lowest_plasmon_eV": 13.1, "interband_onset_eV": null, "reflectance_percent": {"450 nm": 83, "550 nm": 84, "633 nm": 85, "650 nm": 85}, "permittivity_at_633_nm": {"ε1": -40, "ε2": 27}, "interband_ε2": {"0.5 eV": 117, "0.75 eV": 92, "1 eV": 78, "1.25 eV": 62, "1.5 eV": 50, "2 eV": 25, "3 eV": 10, "5 eV": 1.8}, "plasmonic_quality_−ε1/ε2_at_633_nm": 1.5, "colour_CIELAB": {"L*": 94, "a*": 0, "b*": 0, "C*": 1}, "sunlight_absorbed_by_an_opaque_piece_percent": 15, "daylight_through_a_10_nm_film_percent": 11, "width_of_hyperbolic_range_eV": 0.0, "absorption_of_a_small_sphere_in_water_um2_per_um3": {"400 to 700 nm": 4.7, "700 to 1350 nm": 1.3}, "mean_interband_ε2_from_800_to_2500_nm": 79}, "ground_state": {"method": "r²SCAN", "program": "dft", "energy_above_hull_meV_per_atom": 92, "magnetic_order": "none"}, "notes_on_the_results": {"notes": ["The free electrons' plasma energy is 9.06 eV (9.5 across c and 8.0 along c). The plasmon is given for light polarised across c, where the crystal conducts best. With the transitions between bands, the lowest plasmon lies at 13.10 eV, where that polarisation's ε₁ rises through zero and ε₂, with the free electrons' part, is 0.51.", "Up to 8 eV, the mean ε₂ of the transitions between bands has a local peak of 127 at 0.6 eV. For light polarised across c, the ε₂ of the transitions between bands is already over 1 at 0.3 eV, the lowest energy that is looked at, so no onset is given. A clear window, in which it stays under 1 just above the plasmon, is looked for only where the plasmon lies under 5 eV.", "At 633 nm, depending on the polarisation, it reflects 87% across c and 81% along c, a contrast of 5 points by the unrounded values.", "The absorption of a small sphere of it in water has no strong, clear peak between 0.5 and 5 eV, but rises to 75 μm² per μm³ by 5 eV. The sphere's plasmon needs ε₁ near −3.5 and a small ε₂.", "From 1.17 eV to 1.30 eV, ε₁ is negative for one polarisation and positive for another. But to count as hyperbolic it has to be larger in size than ε₂ in both, and no such range is 0.05 eV wide. Within that stretch it comes nearest at 1.24 eV, where ε is −89 + 63i across c and 7.4 + 71i along c."]}, "run_times": {"this_property": ["r²SCAN single point with independent-particle optics (4 atoms, 784 k-points, 47 bands, k·p interpolation between the k-points): 38 s on 4 vCPUs (AMD EPYC)."]}}